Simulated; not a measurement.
{"formula": "FeGe", "space_group": "P2_12_12_1", "property": "relaxed structure and ground state", "method": {"name": "LAK", "program": "VASP 6.6.1", "in_general": "The crystal is relaxed with density functional theory in VASP, a plane-wave PAW code, using LAK, a meta-GGA functional, with spin. DFT starts from a learned potential's guess (PET-MAD or PET-OMat) where that lies near the starting structure, and from the starting structure too where the guess goes far. A few collinear magnetic orders are tried wherever a moment survives, and the relaxation keeps the starting symmetry unless such an order lowers it. All this is at 0 K, for perfectly ordered crystals, without zero-point energy, spin–orbit coupling, a Hubbard U or long-range dispersion forces. VASP gives the energies, forces and stresses, and our own optimiser moves the atoms and the cell, with the stress corrected for the finite cutoff."}, "values": {"volume_Å3_per_atom": 14.25, "density_g_per_cm3": 7.48, "formation_energy_eV_per_atom": 0.272, "band_gap_eV": 0.0, "magnetic_order": "antiferromagnetic", "net_spin_moment_μB_per_formula_unit": 0.0, "largest_atomic_spin_moment_μB": 2.82}, "structure": {"cell": {"a": 4.753, "b": 4.859, "c": 4.938}, "sites": [["Fe", "4a", 0.1089, 0.1284, 0.0967], ["Ge", "4a", 0.0858, 0.6123, 0.9174]], "relaxed_in": "LAK", "starting_structure": "a measured one from the Crystallography Open Database", "before_relaxation": {"space_group": "P2_13", "cell": {"a": 4.689}, "sites": [["Fe", "4a", 0.115, 0.115, 0.115], ["Ge", "4a", 0.408, 0.408, 0.408]]}}, "measured": ["Measured at an unlisted temperature, in space group P2_13: a = 4.689 Å (Lebech et al., Journal of Physics: Condensed Matter 1, 6105, 1989; COD 1524803). The relaxed volume is 10.6% larger. The relaxed crystal is less symmetric than the measured one: its cell's shape differs by strains of up to 2.0%, and its atoms are displaced by up to 0.11 Å."], "notes_on_the_results": {"notes": ["Relaxed FeGe: space group P2_12_12_1, 8 atoms in the primitive cell, 14.25 Å³ per atom, 7.48 g/cm³", "The crystal began in space group P2_13 with 8 atoms in the primitive cell, and lost some of that symmetry.", "Neighbours: Fe has 7 Ge at 2.49 to 2.75 Å and 6 Fe (2 at 2.82, 2 at 3.04 and 2 at 3.07 Å). Ge has 7 Fe at 2.49 to 2.75 Å and 2 Ge at 2.85 Å.", "Formation energy: 0.272 eV per atom, from ferromagnetic bcc Fe (space group Im-3m) and Ge (space group Fd-3m).", "Magnetism: antiferromagnetic, with no net moment. Spins are parallel out to 2.82 Å, and opposed in all of the Fe–Fe pairs at 3.04 Å and in all at 3.07 Å. The spins form alternating (100) layers, 1.0 to 1.3 Å apart. The moments within atomic spheres, whose radii are about 0.4 of each atom's shortest bond and so grow with it, are Fe ±2.82 μB.", "This is the lowest state found from nine collinear starts. On the structure relaxed from parallel spins, rougher runs with fewer k-points give the states these energies in meV per Fe, by the share of Fe–Fe pairs that are opposed: parallel, 0; this order (2/3 at 2.98 Å, 2/3 at 4.44 Å and 2/3 at 4.66 Å), +29; 2/3 at 2.98 Å, 1/3 at 4.44 Å and 2/3 at 4.66 Å, +53; 1/3 at 2.98 Å, 2/3 at 4.44 Å and 1/3 at 4.66 Å, +59. With each relaxed and with the full k-points, this state lies 14.4 meV per Fe below parallel spins. The list leaves out further states, from +60 up.", "This order ends lower than in the list, after a relaxation that strains the crystal by up to 2.3% and shifts atoms by up to 0.11 Å.", "Band gap (LAK): none, so it is a metal. The density of states at the Fermi level, averaged over about 0.1 eV, is 0.35 per eV per atom."]}, "run_times": {"this_calculation": ["VASP, LAK single point, 5 runs (8 atoms, light settings): from 2.3 min (54 k-points, spin-polarised) to 14 min (250 k-points, spin-polarised) on 4 vCPUs, summing to 28 min.", "VASP, LAK single point, 9 runs (spin-polarised): from 4.6 min (8 atoms, 250 k-points, light settings) to 21 min (16 atoms, 128 k-points, light settings) on 16 vCPUs, summing to 1.8 h.", "The learned potential PET-OMat, finite-difference Hessian to precondition DFT's relaxation, 5 runs: from 8 s (8 atoms) to 9 s (16 atoms) on 4 vCPUs (Intel Xeon), summing to 42 s.", "VASP, LAK relaxation, 3 runs (8 atoms, spin-polarised): from 15 min (250 k-points, 6 steps) to 41 min (250 k-points, 9 steps) on 16 vCPUs, summing to 76 min.", "VASP, LAK relaxation, 2 runs (16 atoms, spin-polarised): 69 min (100 k-points, 8 steps) and 1.7 h (90 k-points, 9 steps) on 32 vCPUs (AMD EPYC).", "VASP, LAK single point with band energies (8 atoms, 392 k-points, bands at 281 k-points, spin-polarised): 19 min on 16 vCPUs (Intel Xeon).", "Together these used 146 vCPU-hours."]}}